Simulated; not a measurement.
{"compound": "Mg(C5H5)2", "formula": "C10H10Mg", "g_per_mol": 154.5, "ligands_with_charges_guessed_from_their_bond_lengths": {"C5H5": "c1cc[cH-]c1, bound by 5 C in the start"}, "crystal": "This packing is hypothetical. The start is the measured structure of Fe(C5H5)2 (Brock and Fu, 1997, doi:10.1107/S0108768197005132; COD 2101932), with its Fe replaced by Mg. A real crystal of the compound, if there is one, may pack or join in another way, which would probably make it less volatile. As it's used here, it's in P2_1/c and is made of molecules, with 2 C10H10Mg in a primitive cell.", "method": "Plane-wave PAW DFT in VASP 6.6.1, at 520 eV, without spin–orbit coupling. rev-vdW-DF2 relaxed the crystal, with its cell and in its starting symmetry unless a mode at Γ proved clearly unstable, and the free molecule. r²SCAN-D4, r²SCAN+rVV10 and, in all but the dearest crystals, PBE0-D4 are single points on those structures. The compound is taken to stay this crystal and to evaporate whole: melting, other crystal forms, the loss of a ligand and decomposition weren't calculated, so a value doesn't show that it can be sublimed. Each molecule is in a cube that keeps it over 9 Å from its images, with a dipole correction. The crystal's k-mesh is 3×2×2 for its energies, in a primitive cell of 5.7×8.2×8.9 Å. PBE0's exact exchange is cut off at 7 Å in both phases. No larger or smaller molecule was tried in the vapour. Every method shares rev-vdW-DF2's harmonic vibrations. The crystal has no thermal expansion or disorder, which overstates the entropy of sublimation and the pressure. The gas is ideal, with one conformer and any mirror image. Above its melting point the real pressure is the liquid's, which is lower. The vibrations come from finite differences, of 0.007 Å in the gas and 0.015 Å in the crystal, in a cell of 168 atoms at one k-point, with Phonopy and no dipole–dipole correction. Imaginary modes count as real, and none as under 8 cm⁻¹. By our own approximation, each group that can turn has a weak further spring, so that its entropy tends to a free rotor's and doesn't grow without limit.", "known_errors": ["In a check against measurements, rev-vdW-DF2 met our marks for enthalpies and temperatures, but missed our mark for changes between like compounds. They're mostly halides, carbonyls, cyclopentadienyls and β-diketonates, with no amide or alkoxide. Some vibrations, single points and gases' shapes were redone after its first scores.", "On 69 measured crystals the enthalpy's mean error was 13% in rev-vdW-DF2, 13% in r²SCAN-D4, 19% in r²SCAN+rVV10 and 11% in PBE0-D4, with biases of +8%, +3%, +17% and +3%. Part of that is the measurements', as two of one compound differ by 13% on average, in the 39 that have several. In rev-vdW-DF2 the change between 92 like pairs was off by 14 kJ/mol (81% of its mean size), with the right sign in 40 of the 53 changes of 10 kJ/mol or more.", "On 29, the kelvins at which a measured pressure is reached were off by 8%, 12%, 8% and 12%, in that order of methods, and the pressures by a mean 1.0, 1.6, 1.0 and 1.7 powers of ten. For the 16 metal-organics, hypothetical packings included, log10 of the calculated pressure over the measured one averaged +1.2, +1.9, +0.1 and +2.4, and 9 M(acac)3's entropies of sublimation were 12 to 20% too high, which r²SCAN+rVV10's high enthalpies offset.", "Hypothetical packings were off by 24% in 25 enthalpies and 15% in 6 temperatures, in rev-vdW-DF2. The worst temperature, ZrBr4's, was off by -44%.", "A second DFT program, our DFT code, repeated 44 early crystals' static energies on the same structures. It differed by a mean 1.5% in r²SCAN+rVV10, but was always lower in rev-vdW-DF2: by 4 to 7% for compounds with carbon, and by up to 18% for halides.", "In small crystals, 680 eV (six tested) or finer grids (five) moved the static energies by 0.6% at most. Another 3 Å on the least vacuum and the mesh's least repeat (eleven) moved them by up to 0.3%, or 2% in SbI3. A larger cell for the vibrations moved six crystals' entropies by up to 1.6%, and their lowest optical modes by up to 7%, but in 39 whose first cell had forces of over 0.04 eV/Å it moved the entropy by up to 6%, and in 17 of those a low mode by 10 to 58%. ", "For a random 30 early molecules of over 35 atoms, a longer search of the gas's shapes, from another seed, gained at most 0.6 kJ/mol (0.3% of the static energy). "], "spin": {"net_unpaired_electrons": "0", "about": "No other spin of the crystal's own molecule was calculated."}, "sublimation": [{"change": "Mg(C5H5)2, crystal → Mg(C5H5)2, gas", "static_energy_kJ_per_mol": {"rev-vdW-DF2": 83.3, "r²SCAN-D4": 74.9, "r²SCAN+rVV10": 85.9, "PBE0-D4": 72.1, "range": "13.8 kJ/mol, 17% of their mean size"}, "enthalpy_at_298_K_kJ_per_mol": {"rev-vdW-DF2": 77.0, "r²SCAN-D4": 68.5, "r²SCAN+rVV10": 79.5, "PBE0-D4": 65.7, "range": "13.8 kJ/mol, 19% of their mean size"}, "entropy_at_298_K_and_1_bar_J_per_mol_K": 176, "zero_point_change_kJ_per_mol": -3.7}], "vapour_pressure_over_the_crystal": {"°C": [0, 25, 50, 100], "log10_Pa": {"r²SCAN-D4": [1.1, 2.2, 3.1, 4.6], "r²SCAN+rVV10": [-1.0, 0.3, 1.4, 3.1], "PBE0-D4": [1.6, 2.7, 3.6, 5.0]}, "K_at_which_it_is_133_Pa_(1_Torr)": {"rev-vdW-DF2": 333, "r²SCAN-D4": 296, "r²SCAN+rVV10": 344, "PBE0-D4": 284, "range": "60 K, 19% of their mean size"}}, "parts_of_the_first_static_energy_kJ_per_mol": {"parting_the_rigid_molecules_in_rev-vdW-DF2": 84.5, "their_relaxing_in_the_gas_in_rev-vdW-DF2": -1.2, "the_D4_term_of_r²SCAN-D4": 42.4, "the_D4_term_of_PBE0-D4": 71.8}, "in_rev-vdW-DF2": {"mean_bonds_Å": {"relaxed_crystal": {"Mg–C": 2.326}, "gas": {"Mg–C": 2.33}}, "crystal": {"density_g_per_cm3": 1.245, "short_contacts_between_molecules_Å": {"C···H": 2.72, "H···H": 2.3, "C···C": 3.55, "Mg···C": 4.37}, "lowest_optical_modes_at_Γ_cm-1": "37 40 44 66 66 72 73 74 82 89 96 111", "space_group": "P2_1/c", "hall_symbol": "-P 2ybc", "cell_Å_and_degrees": [5.683, 8.179, 10.346, 90.0, 121.035, 90.0], "fractional_sites": "Mg 0.5000 0.0000 0.0000; C 0.1551 0.1899 0.9376; C 0.0540 0.0773 0.8151; C 0.3863 0.2723 0.9488; C 0.2220 0.0903 0.7505; C 0.4273 0.2108 0.8328; H 0.0737 0.2087 0.0114; H 0.8815 0.9936 0.7780; H 0.5122 0.3642 0.0325; H 0.1972 0.0197 0.6548; H 0.5873 0.2487 0.8109"}, "gas": {"Mg(C5H5)2": {"search": "The learned potential OrbMol-v2 relaxed 16 shaken starts, with any groups turned, and no other isomer tried. DFT relaxed the shape that it has in the crystal's start, and the potential's lowest. They ended within 0.3 kJ/mol. One ring was then turned halfway to its next atom and it was relaxed again, which gained under 0.3 kJ/mol, if anything.", "ligand_atoms_at_bonding_distance": "Mg has 10 C", "dipole_D": 0.0, "symmetry_within_0.3_Å": {"symmetry_number": 10}, "lowest_modes_cm-1": "7 87 87 185 185 216 284 284 486 621 621 623", "structure_Å": "Mg 0.000 0.000 0.000; C -1.040 -2.084 0.061; C 0.138 -2.162 0.858; C -0.645 -1.834 -1.285; C 1.260 -1.960 0.005; C 0.776 -1.757 -1.319; C 0.645 1.834 1.285; C 1.040 2.084 -0.061; C -0.776 1.757 1.319; C -0.138 2.162 -0.858; C -1.260 1.960 -0.005; H -2.062 -2.209 0.415; H 0.174 -2.357 1.928; H -1.312 -1.734 -2.139; H 2.305 -1.973 0.309; H 1.387 -1.588 -2.204; H 1.312 1.734 2.139; H 2.062 2.209 -0.415; H -1.387 1.588 2.204; H -0.174 2.357 -1.928; H -2.305 1.973 -0.309"}}}, "doubts": ["Some of these results are doubtful; see the notes after them."], "notes_on_the_results": {"doubts": ["Free Mg(C5H5)2 has 1 mode under 15 cm⁻¹ in size. Unless it's only a group's turning, such a mode swings too far in the harmonic model, and each may overstate the pressure two to four times."]}, "run_times": ["r²SCAN single point on a molecule, to choose its spin, in VASP (21 atoms): 42 s on 16 vCPUs (AMD EPYC).", "rev-vdW-DF2 relaxation of a crystal and its cell in VASP (42 atoms): 189 s on 16 vCPUs (AMD EPYC).", "rev-vdW-DF2 force constants of a crystal by finite differences in VASP (168 atoms): 4,266 s on 16 vCPUs (AMD EPYC).", "phonons and free energies from the force constants, in Phonopy (42 atoms): 3 s on 4 vCPUs (AMD EPYC).", "single points on a crystal, up to r²SCAN+rVV10, in VASP (42 atoms): 66 s on 16 vCPUs (AMD EPYC).", "single points on a crystal, up to PBE0, in VASP (42 atoms): 444 s on 16 vCPUs (AMD EPYC).", "rev-vdW-DF2 single point on a molecule in its crystal's shape, in VASP (21 atoms): 60 s on 16 vCPUs (AMD EPYC).", "a search of a molecule's shapes, with the learned potential OrbMol-v2 (21 atoms): 37 s on 8 vCPUs (AMD EPYC).", "rev-vdW-DF2 relaxation of a molecule in VASP, 3 runs (21 atoms): 56 to 407 s each on 16 vCPUs (AMD EPYC).", "rev-vdW-DF2 force constants of a molecule by finite differences in VASP (21 atoms): 554 s on 16 vCPUs (Intel Xeon).", "single points on a molecule, up to r²SCAN+rVV10, in VASP (21 atoms): 216 s on 16 vCPUs (AMD EPYC).", "single points on a molecule, up to PBE0, in VASP (21 atoms): 96 s on 16 vCPUs (AMD EPYC)."]}